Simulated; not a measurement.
{"formula": "Fr6Po2O", "space_group": "P-3m1", "property": "Bader charges", "method": {"name": "r²SCAN+rVV10, with Bader's analysis of the density", "program": "our DFT code", "known_error": "In our tests on over 100 crystals, our DFT code's and VASP's mean charges of an element differed by 0.01 e in the median, and by about 0.3 e at most, in perchlorates, where our DFT code's match a calculation with all the electrons."}, "notes": ["A Bader charge is not an oxidation state: in a salt it's usually smaller, and in an alloy it also counts how the atoms share the space.", "Our own script averages the atoms' charges, and gives any maximum of the density on a bond between two like atoms of a non-metal or metalloid to those atoms.", "The values leave out spin–orbit coupling.", "The remaining notes are on the crystal's structure and ground state.", "Nearly all the compounds of Fr and Po from which the hull is built are copies of like elements' compounds, so a missing competing phase is likelier than usual.", "Without spin–orbit coupling, the gap in r²SCAN+rVV10 of a compound of Pb, Bi or Po can be far wider than the real one, as it is in PbTe and Bi₂Te₃.", "With spin–orbit coupling a gap in r²SCAN+rVV10 is usually too narrow, so it needn't be nearer the real one than the gap without."], "structure": {"cell": {"a": 8.371, "c": 6.764}, "sites": [["Fr", "6i", 0.1688, 0.8312, 0.2347], ["Po", "2d", "1/3", "2/3", 0.7581], ["O", "1a", 0, 0, 0]], "relaxed_in": "r²SCAN+rVV10", "starting_structure": "a guess, made by putting other elements into another crystal's structure, with its cell estimated from like compounds, by learned potentials and a fit to DFT's volumes"}, "values": {"mean_charges_e": {"Fr": 0.71, "Po": -1.39, "O": -1.48}, "mean_basin_volumes_Å3": {"Fr": 43.6, "Po": 64.9, "O": 18.8}}, "ground_state": {"method": "r²SCAN+rVV10", "program": "our DFT code", "energy_above_hull_meV_per_atom": 0, "magnetic_order": "none"}, "run_times": {"this_property": ["Our DFT code, r²SCAN+rVV10 single point with Bader charges (9 atoms, 150 k-points): 80 s on 4 vCPUs (Intel Xeon)."]}}